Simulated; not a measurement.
{"formula": "Ag2InF5", "space_group": "Cmcm", "property": "electronic permittivity and Born charges", "method": {"name": "HSE06 perturbation theory, with the ions held, on the structure from r²SCAN", "program": "dft", "known_error": "In our tests of HSE06 on 19 crystals without moments, the electronic permittivity was typically 2% from the measured one, and at worst 35% too low."}, "notes": ["The indices and the reflectance, at normal incidence, hold well below the gap and above the vibrations, and the polarisability is by Clausius and Mossotti's relation. A single permittivity is a mean over directions, and the single index and the reflectance follow from the mean electronic permittivity. The principal indices are listed lowest first, and the birefringence is their spread.", "Tensors have x along a and y in the plane of a and b, and a Born tensor is that of the atom at its site's listed position, with a row for each direction of the field. An element's sites are numbered in the structure's order.", "The remaining notes are on the crystal's structure and ground state.", "r²SCAN puts Cu's and Ag's filled d levels too high, so such a compound's gap is typically 1 to 2 eV too narrow, and can close."], "caution": "Some of these results are doubtful; see the notes after them.", "values": {"electronic_permittivity": 2.34, "refractive_index": 1.53, "principal_refractive_indices": [1.505, 1.531, 1.549], "birefringence": 0.044, "reflectance_below_the_gap": 0.044, "electronic_polarisability_Å3_per_formula_unit": 10.2, "electronic_permittivity_tensor": [[2.26, 0, 0], [0, 2.34, 0], [0, 0, 2.4]], "born_charges_e": [{"site": "Ag", "mean": 1.33, "tensor": [[1.34, 0, 0], [0, 1.5, 0.09], [0, 0.17, 1.14]]}, {"site": "In", "mean": 3.15, "tensor": [[3.21, 0, 0], [0, 3.2, 0], [0, 0, 3.05]]}, {"site": "F1", "mean": -1.2, "tensor": [[-1.93, 0, 0], [0, -0.94, 0], [0, 0, -0.72]]}, {"site": "F2", "mean": -1.15, "tensor": [[-0.61, 0, 0], [0, -1.51, -0.22], [0, -0.09, -1.34]]}, {"site": "F3", "mean": -1.15, "tensor": [[-1.37, 0, 0], [0, -1.12, 0.2], [0, 0.11, -0.97]]}]}, "structure": {"cell": {"a": 4.228, "b": 12.565, "c": 10.418}, "sites": [["Ag", "8f", 0, 0.1264, 0.1054], ["In", "4c", 0, 0.827, 0.25], ["F", "4c", 0, 0.3081, 0.25], ["F", "8f", 0, 0.058, 0.6122], ["F", "8f", 0, 0.2901, 0.6091]], "relaxed_in": "r²SCAN", "starting_structure": "a calculated one from the Alexandria database"}, "ground_state": {"method": "r²SCAN", "program": "dft", "energy_above_hull_meV_per_atom": 59, "magnetic_order": "none"}, "notes_on_the_results": {"notes": ["The structure's stability wasn't tested in HSE06. In r²SCAN a vibration at Γ is imaginary, at 21i cm⁻¹.", "The remaining notes are on the crystal's structure and ground state.", "The crystal lies 59 meV per atom above another structure of this formula, one from Alexandria in space group Pnma."]}, "run_times": {"this_property": ["HSE06 single point (16 atoms, 24 k-points): 28 s on 16 vCPUs (Intel Xeon).", "HSE06 DFPT permittivity and Born charges with their ground state (16 atoms, 24 k-points, further k-points of its own for the field's response): 2.0 min on 16 vCPUs (Intel Xeon).", "Together these used 39 vCPU-minutes."]}}